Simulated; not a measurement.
{"formula": "Mg4ZnO4(OH)2", "space_group": "P-3m1", "property": "one free layer's structure and bands, and the energy to peel it off the crystal", "method": {"name": "r²SCAN+rVV10, with HSE06 for the gap that is marked so", "program": "dft", "known_error": "In our tests its exfoliation energies lay within the wide scatter of measurements for three crystals and 35% under the one measurement for a fourth, the gaps of 11 monolayers were on average a fifth narrower than tunnelling spectra give on a substrate (which itself narrows them), and the ionisation energies of three dichalcogenides were within 0.15 eV of the usual values on a substrate, so that with the narrow gaps their affinities came out 0.4 to 0.6 eV too large, while wide-gap BN's ionisation energy was 1.5 eV too small. Those tests were all without HSE06."}, "notes": ["The layers touch through hydrogen atoms and may be held by hydrogen bonds, which hold none of the crystals in our tests.", "The layer's values leave out spin–orbit coupling.", "The shortest contact between the crystal's layers is H–H.", "The layer was relaxed with about 14 Å of vacuum between its images, keeping its symmetry, and wasn't tested for distortions or unstable vibrations. Its cell is converged to about 0.3% by its stress, with any steps made between relaxations in fixed cells.", "The space group and the ground state are the bulk crystal's, as are the sizes of the errors in the later notes, though their warnings about the method hold for the layer too.", "The remaining notes are on the crystal's structure and ground state.", "The gap in r²SCAN+rVV10 is typically 20 to 30% too narrow, by our tests."], "caution": "Some of these results are doubtful; see the notes after them.", "structure": {"free_layer": {"layer_group_in_its_standard_setting": "p-3m1", "cell": {"a": 3.012, "b": 3.012, "gamma": 120.0}, "columns": ["element", "x", "y", "height_Å"], "atoms": [["Mg", 0.6667, 0.3333, -4.843], ["Mg", 0.3333, 0.6667, -2.421], ["Mg", 0.6667, 0.3333, 2.421], ["Mg", 0.3333, 0.6667, 4.843], ["Zn", 0.0, 0.0, 0.0], ["O", 0.3333, 0.6667, -5.893], ["O", 0.0, 0.0, -3.629], ["O", 0.6667, 0.3333, -1.243], ["O", 0.3333, 0.6667, 1.243], ["O", 0.0, 0.0, 3.629], ["O", 0.6667, 0.3333, 5.893], ["H", 0.3333, 0.6667, -6.848], ["H", 0.6667, 0.3333, 6.848]], "relaxed_in": "r²SCAN+rVV10"}, "bulk_crystal": {"cell": {"a": 3.012, "c": 14.555}, "sites": [["Mg", "2d", "1/3", "2/3", 0.1664], ["Mg", "2d", "1/3", "2/3", 0.6674], ["Zn", "1a", 0, 0, 0], ["O", "2c", 0, 0, 0.2493], ["O", "2d", "1/3", "2/3", 0.4054], ["O", "2d", "1/3", "2/3", 0.9146], ["H", "2d", "1/3", "2/3", 0.4712]], "relaxed_in": "r²SCAN+rVV10", "starting_structure": "a calculated one, made by putting other elements into a structure from the Materials Project or the Crystallography Open Database and relaxing it with the learned potential PET-OMat"}}, "values": {"exfoliation_energy_meV_per_Å2": 32.1, "exfoliation_energy_meV_per_atom": 19, "exfoliation_energy_from_a_better_stacking_meV_per_Å2": 40.2, "layer_band_gap_eV": 2.84, "layer_gap_is_direct": true, "layer_valence_top_at": "Γ", "layer_conduction_bottom_at": "Γ", "layer_band_gap_hse06_eV": 3.55, "layer_ionisation_energy_eV": 3.43, "layer_electron_affinity_eV": 0.59, "layer_magnetic_order": "none", "layer_thickness_between_outermost_nuclei_Å": 13.7, "layer_strain_when_freed_percent": 0.0, "layer_spacing_in_the_crystal_Å": 14.56, "shortest_contact_between_layers_Å": 1.93}, "ground_state": {"method": "r²SCAN+rVV10", "program": "dft", "energy_above_hull_meV_per_atom": 27, "magnetic_order": "none"}, "notes_on_the_results": {"notes": ["By an estimate from runs of rigid layers, whose atoms were then relaxed, the crystal would gain 8.1 meV/Å² by sliding its layers to another stacking.", "Where the edges lie is less sure than the gap, since other valleys may come close.", "In HSE06, by the DFT code, at the same positions and without spin–orbit coupling, the layer's gap is 3.55 eV, direct or nearly so. The crystal's gap in HSE06 is 5.21 eV.", "The lowest empty level lies so near the vacuum's that it may be a diffuse state, which spreads out from the layer's faces. Its depth, and so the gap and the affinity, can depend much on the functional."]}, "run_times": {"this_property": ["r²SCAN+rVV10 single point, 7 runs (13 atoms): from 6 s to 13 s (both of those: 128 k-points) on 4 vCPUs (Intel Xeon), summing to 64 s.", "r²SCAN+rVV10 relaxation in a fixed cell, 3 runs (13 atoms): from 9 s (64 k-points, cell with vacuum, 4 steps) to 17 s (128 k-points, 5 steps) on 4 vCPUs (Intel Xeon), summing to 35 s.", "r²SCAN+rVV10 single point with band energies (13 atoms, 64 k-points, bands at 52 k-points, cell with vacuum): 10 s on 16 vCPUs (Intel Xeon).", "r²SCAN+rVV10 single point with band energies (13 atoms, 64 k-points, bands at 4 k-points, cell with vacuum): 8 s on 4 vCPUs (Intel Xeon).", "HSE06 single point, 2 runs (13 atoms): 10 s (72 k-points) and 23 s (64 k-points, cell with vacuum) on 16 vCPUs (Intel Xeon).", "Together these used 19 vCPU-minutes."]}}